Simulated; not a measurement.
{"formula": "BaSrMgSb2", "space_group": "Cmc2_1", "property": "Seebeck coefficient against doping and temperature", "of": {"carriers": "electrons"}, "method": {"name": "Boltzmann equation at a constant relaxation time, on HSE06's bands with spin–orbit coupling, as our own script fitted them to its levels and r²SCAN's", "program": "The DFT code and BoltzTraP2 26.3.1", "known_error": "In our tests on 16 doped crystals with gaps under 1 eV in r²SCAN, it missed 66 measured coefficients by 20 μV/K in the median, and nine in ten by under 70. Our checks add no k-points between the lines that a note describes, so a value can occasionally be off by several times what they show, above all where many bands cross near an edge, as in a supercell."}, "notes": ["Each mass is that of one parabolic band with as many electrons and the same conductivity or Seebeck coefficient. Those are of the electrons alone, and count the undoped crystal's own among them.", "The values without an axis are for grains of all orientations side by side.", "While one sign of carrier conducts, the coefficient depends on how the relaxation time changes with energy, and not on its length. The second set of values has scattering in proportion to the density of states, which in doped crystals missed measurements by more, nearly always falling short, and sometimes had the wrong sign.", "The highest power factor is sought among the dopings of 10¹⁷ to 10²¹ per cm³ that give the coefficient the carriers' own sign, and leave the Fermi level within 0.5 eV of the gap.", "Doping only moves the Fermi level in the static crystal's bands, which is crude at 10²¹ per cm³. Phonon drag and polarons are left out, and whether the crystal can be so doped or so heated isn't calculated.", "The remaining notes are on the crystal's structure and ground state.", "Without spin–orbit coupling, a narrow gap in r²SCAN+rVV10 of a compound of Sb, Te, Hg or Tl can be too wide as well as too narrow.", "With spin–orbit coupling a gap in r²SCAN+rVV10 is usually too narrow, so it needn't be nearer the real one than the gap without."], "caution": "Some of these results are doubtful; see the notes after them.", "values": {"net_doping_per_cm3": [1e+18, 1e+19, 1e+20, 1e+21], "seebeck_coefficient_microvolt_per_K": {"300 K": [-371, -184, -55, null], "600 K": [-462, -268, -104, null], "900 K": [-494, -322, -147, null]}, "seebeck_coefficient_with_scattering_by_density_of_states_microvolt_per_K": {"300 K": [-324, -141, -29, null], "600 K": [-410, -217, -61, null], "900 K": [-445, -264, -89, null]}, "seebeck_coefficient_by_axis_microvolt_per_K": {"a": {"300 K": [-371, -184, -54, null], "600 K": [-462, -268, -104, null], "900 K": [-506, -322, -147, null]}, "b": {"300 K": [-372, -184, -56, null], "600 K": [-464, -270, -105, null], "900 K": [-486, -321, -142, null]}, "c": {"300 K": [-369, -182, -54, null], "600 K": [-460, -266, -103, null], "900 K": [-447, -322, -150, null]}}, "conductivity_over_relaxation_time_1e18_per_ohm_m_s": {"300 K": [0.095, 0.94, 8.4, null], "600 K": [0.089, 0.88, 8.1, null], "900 K": [0.087, 0.82, 7.6, null]}, "conductivity_over_relaxation_time_by_axis_1e18_per_ohm_m_s": {"a": {"300 K": [0.2, 2.0, 18, null], "600 K": [0.19, 1.9, 17, null], "900 K": [0.18, 1.7, 16, null]}, "b": {"300 K": [0.04, 0.39, 3.6, null], "600 K": [0.038, 0.37, 3.5, null], "900 K": [0.037, 0.35, 3.2, null]}, "c": {"300 K": [0.045, 0.44, 3.8, null], "600 K": [0.041, 0.41, 3.7, null], "900 K": [0.042, 0.38, 3.5, null]}}, "undoped_seebeck_coefficient_microvolt_per_K": {"600 K": -180, "900 K": -154}, "undoped_seebeck_coefficient_with_scattering_by_density_of_states_microvolt_per_K": {"600 K": -303, "900 K": -281}, "undoped_seebeck_coefficient_by_axis_microvolt_per_K": {"a": {"600 K": -533, "900 K": -383}, "b": {"600 K": -70, "900 K": -58}, "c": {"600 K": 377, "900 K": 240}}, "undoped_conductivity_over_relaxation_time_1e18_per_ohm_m_s": {"600 K": 0.00074, "900 K": 0.022}, "undoped_conductivity_over_relaxation_time_by_axis_1e18_per_ohm_m_s": {"a": {"600 K": 0.0012, "900 K": 0.038}, "b": {"600 K": 0.00034, "900 K": 0.011}, "c": {"600 K": 0.00069, "900 K": 0.019}}, "undoped_carriers_of_each_sign_per_cm3": {"600 K": 5000000000000000.0, "900 K": 1.7e+17}, "fermi_level_above_the_conduction_band_bottom_eV": {"300 K": [-0.05, 0.03, 0.19, null], "600 K": [-0.15, -0.02, 0.17, null], "900 K": [-0.27, -0.09, 0.15, null]}, "conductivity_mass_in_electron_masses": {"300 K": [0.3, 0.3, 0.34, null], "600 K": [0.32, 0.32, 0.35, null], "900 K": [0.34, 0.34, 0.37, null]}, "seebeck_mass_in_electron_masses": {"300 K": [0.38, 0.39, 0.4, null], "600 K": [0.39, 0.39, 0.41, null], "900 K": [0.4, 0.41, 0.42, null]}, "highest_power_factor_over_relaxation_time_1e10_W_per_m_K2_s": {"300 K": 3.4, "600 K": 9.1, "900 K": null}, "doping_at_that_power_factor_per_cm3": {"300 K": 2e+19, "600 K": 6e+19, "900 K": null}, "seebeck_coefficient_at_that_power_factor_microvolt_per_K": {"300 K": -133, "600 K": -138, "900 K": null}, "gap_of_these_bands_eV": 0.86}, "structure": {"cell": {"a": 4.859, "b": 18.619, "c": 7.819}, "sites": [["Ba", "4a", 0, 0.2013, 0], ["Sr", "4a", 0, 0.0248, 0.3027], ["Mg", "4a", 0, 0.4072, 0.1441], ["Sb", "4a", 0, 0.1652, 0.5544], ["Sb", "4a", 0, 0.4401, 0.5157]], "relaxed_in": "r²SCAN+rVV10", "starting_structure": "a calculated one, made by putting other elements into a structure from the Materials Project or the Crystallography Open Database and relaxing it with the learned potential PET-OMat"}, "ground_state": {"method": "r²SCAN+rVV10", "program": "dft", "energy_above_hull_meV_per_atom": 0, "magnetic_order": "none"}, "notes_on_the_results": {"notes": ["The bands are r²SCAN's, corrected by a fit to HSE06's own levels at 42 k-points. Near the edges the fit misses a point that is left out of it by about 2 meV, on average.", "The bands have a gap of 0.86 eV, against a gap of 0.73 eV in r²SCAN with spin–orbit coupling.", "Within 0.3 eV of their bottom, the conduction bands have minima at the zone-boundary point k = (0, 1, 0) (one valley). Here k is in the reciprocal axes of the conventional cell. Valleys with a barrier of under 15 meV between them count as one. Where two bands cross, the interpolation can make the crossing look like a valley.", "The sums count the calculated bands' states within 1.2 eV of the band edges, with BoltzTraP2's limit on the Fermi function's argument (fd._FD_XMAX) set to 60. For the second set, our script finds the mean squared velocity at each energy in bins of 0.005 meV, on up to eight randomly shifted k-meshes.", "BoltzTraP2 interpolated the bands from 396 k-points that symmetry leaves distinct, and misses further points near the edges by about 1 meV. The crystal's lattice planes lie up to 9.3 Å apart, so each k-point near a band edge was put on a line of 16 across the zone, at right angles to those planes. As a check, the sums were repeated with lines of half as many, and with a Fourier series that is smoother from one line to the next, each time with other random shifts. That changes the given tables of Seebeck coefficients and conductivities by 4% or less, with a coefficient's size taken as at least 86 μV/K and at most 500. Any that it changes by over 5%, or doesn't give, is null, as is an axis's coefficient wherever its conductivity is. So is any mass or power factor that rests on one, or itself changes by over 10%, or whose best doping isn't settled.", "The undoped crystal's own electrons and holes change the coefficient by 10 μV/K or more up to 10¹⁸ per cm³ at 900 K, and the second set's often at heavier doping and lower temperature too. Those values hang on the gap, and on giving electrons and holes the same relaxation time.", "The undoped values hang on the gap, and the coefficient above all on the assumption that electrons and holes have the same relaxation time. At 600 K they hold only for a perfect crystal, since a real one's defects can outnumber so few carriers. At 300 K so few carriers cross the gap that they aren't given.", "A null Seebeck coefficient at one doping is where the Fermi level would lie over 0.5 eV beyond the gap, which wasn't calculated."]}, "run_times": {"this_property": ["r²SCAN single point, 2 runs (10 atoms): 13 s (36 k-points) and 25 s (144 k-points) on 4 vCPUs (AMD EPYC).", "r²SCAN single point with band energies (10 atoms, 80 k-points, bands at 102 k-points): 17 s on 16 vCPUs (AMD EPYC).", "r²SCAN single point with band energies, 2 runs (10 atoms, 80 k-points): 25 s (bands at 7 k-points) and 30 s (bands at 23 k-points) on 4 vCPUs (AMD EPYC).", "r²SCAN+SOC single point with band energies, 5 runs (10 atoms, 48 k-points): from 22 s (bands at 12 k-points) to 66 s (bands at 84 k-points) on 16 vCPUs (AMD EPYC), summing to 3.1 min.", "Gaussian-process model of a hybrid's correction to the bands, 3 runs: 1 to 2 s each on 4 vCPUs (Intel Xeon), summing to 4 s.", "HSE06+SOC single point with band energies, 4 runs (10 atoms, 36 k-points, light settings): from 2.0 min (bands at 6 k-points) to 2.4 min (bands at 9 k-points) on 32 vCPUs (AMD EPYC), summing to 8.7 min.", "r²SCAN+SOC single point with band energies, 3 runs (10 atoms, 48 k-points, bands at 86 k-points): 2.8 to 3.6 min each on 16 vCPUs (Intel Xeon), summing to 9.4 min.", "BoltzTraP2, band interpolation and Boltzmann transport, 3 runs (10 atoms, 16 bands): from 27 s to 53 s (both of those: 396 irreducible k-points) on 4 vCPUs (Intel Xeon), summing to 2.0 min.", "BoltzTraP2, band interpolation and search for valleys (10 atoms, 16 bands, 144 irreducible k-points): 12 s on 4 vCPUs (Intel Xeon).", "Together these used 8.3 vCPU-hours."]}}